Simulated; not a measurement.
{"formula": "Zr2GaP", "space_group": "Cmcm", "property": "relaxed structure and formation energy", "method": {"name": "r²SCAN", "program": "dft", "known_error": "On compounds other than oxides and halides in our tests, it missed measured formation enthalpies by 0.06 eV per atom and volumes by 1.6% on average. Its competing phases and elements may have used any of our builds. Put on one zero, their energies agreed within 0.13 meV per atom in nine of ten, but about one magnetic run in fifty ended in another state."}, "notes": ["A learned potential took the relaxation's first steps, and DFT finished it. No distortion of lower symmetry was looked for, except any that an order of spins or orbitals brings, so the crystal may be unstable against one.", "The hull is built from a list of measured and predicted phases of these elements, in the same method. Most of those were relaxed by a learned potential and then loosely by DFT, which in a few left the potential's cell as it was.", "In our tests the cohesive energies of 22 transition metals missed by 0.4 eV per atom on average, and a compound carries its elements' errors in proportion.", "The states at the Fermi level are averaged over about 0.1 eV.", "A label such as Zr1 counts that element's sites, in the structure's order.", "Our list of phases has no other structure of this formula, so none was compared."], "values": {"formation_energy_eV_per_atom": -1.142, "energy_above_hull_meV_per_atom": 0, "cohesive_energy_eV_per_atom": 5.54, "band_gap_eV": 0.0, "states_at_fermi_level_per_eV_per_atom": 0.39, "unenhanced_sommerfeld_coefficient_mJ_per_K2_per_mol_of_atoms": 0.92, "density_g_per_cm3": 6.2, "volume_Å3_per_atom": 18.96, "magnetic_order": "none", "dimensions_of_bonding": 3, "is_polar": false, "nearest_neighbours_Å": {"Zr–P": 2.52, "Ga–Ga": 2.61}, "neighbours": {"Zr1": "1 P at 2.52 Å, 6 Ga (4 at 2.76 and 2 at 2.98 Å) and 6 Zr (2 at 3.37 and 4 at 3.67 Å)", "Zr2": "5 P (1 at 2.56 and 4 at 2.71 Å), 1 Ga at 2.97 Å and 12 Zr at 3.67 to 3.86 Å", "Ga": "2 Ga at 2.61 Å and 7 Zr (4 at 2.76, 1 at 2.97 and 2 at 2.98 Å)", "P": "6 Zr (1 at 2.52, 1 at 2.56 and 4 at 2.71 Å) [PZr₆ octahedron]"}, "lowest_mixture_of_other_formulas": [{"formula": "ZrGa", "space_group": "I4_1/amd", "share_of_atoms": 0.5, "formation_energy_eV_per_atom": -0.724, "structure_is_from": "the Materials Project"}, {"formula": "ZrP", "space_group": "P6_3/mmc", "share_of_atoms": 0.5, "formation_energy_eV_per_atom": -1.557, "structure_is_from": "the Materials Project"}], "energy_above_that_mixture_meV_per_atom": -1}, "structure": {"cell": {"a": 3.856, "b": 20.653, "c": 3.808}, "sites": [["Zr", "4c", 0, 0.0673, 0.25], ["Zr", "4c", 0, 0.3131, 0.25], ["Ga", "4c", 0, 0.4569, 0.25], ["P", "4c", 0, 0.1892, 0.25]], "relaxed_in": "r²SCAN", "before_relaxation": {"source": "a guess, made by putting other elements into another crystal's structure, and relaxing or resizing it with learned potentials", "space_group": "Cmcm", "cell": {"a": 3.807, "b": 20.82, "c": 3.819}, "sites": [["Zr", "4c", 0, 0.0694, 0.25], ["Zr", "4c", 0, 0.3159, 0.25], ["Ga", "4c", 0, 0.4578, 0.25], ["P", "4c", 0, 0.1911, 0.25]]}}, "notes_on_the_results": {"notes": ["Through its 1 P, Zr1 shares corners with 5 Zr (Zr–P–Zr 89 to 180°). Through its 5 P, Zr2 shares edges with 8 Zr, and corners with 9 Zr (Zr–P–Zr 89 to 180°). That count leaves out Ga.", "The formation energy is relative to ω-Zr (lower in r²SCAN than its usual form), α-Ga and black P (measured enthalpies usually start from red P or else from white P, which lies higher).", "The relaxed crystal is itself among the listed phases, one built by analogy with a form of La₂GaP.", "No lower state came from starting with parallel spins."]}, "run_times": {"relaxation_and_ground_state": ["The learned potential PET-MAD, first guess at the structure, which DFT may not use (8 atoms): 15 s on 4 vCPUs (AMD EPYC).", "r²SCAN single point, 5 runs (8 atoms): from 8 s (60 k-points, spin-polarised) to 23 s (640 k-points) on 4 vCPUs (AMD EPYC), summing to 68 s.", "r²SCAN relaxation (8 atoms, 240 k-points, 6 steps): 9 s on 16 vCPUs (AMD EPYC).", "r²SCAN single point with band energies (8 atoms, 280 k-points, bands at 280 k-points): 8 s on 16 vCPUs (AMD EPYC).", "Together these used 10 vCPU-minutes."]}}